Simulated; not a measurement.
{"formula": "Tl2PuSe3", "space_group": "C2/m", "property": "magnetic ordering temperature, exchange couplings and magnons", "method": {"name": "r²SCAN+rVV10 fit to collinear orders' energies, with a classical Monte Carlo", "program": "The DFT code and UppASD 6.0.2", "known_error": "Our tests had too few crystals with such spins to give its error."}, "notes": ["The couplings are from the energies of collinear orders, with the relaxed crystal held. 16 runs were made, in cells of up to 24 atoms. The k-meshes have 54 to 125 points.", "The Curie–Weiss temperature is much rougher than an ordering temperature, and can have the wrong sign where couplings compete.", "With the same couplings, quantum spins S would have mean-field and Curie–Weiss temperatures (S + 1)/S times as large as these classical ones.", "The remaining notes are on the crystal's structure and ground state.", "A partly filled 5f shell has several states in r²SCAN, and a calculation can end in one that is up to 0.1 eV per atom above the lowest, with another gap and another ranking of the magnetic orders.", "r²SCAN puts the filled 5f levels of plutonium too high and the empty ones too low, so the real gap may be much wider than r²SCAN's.", "r²SCAN+rVV10 can choose the wrong magnetic order, or give one to a crystal that really has none."], "caution": "Some of these results are doubtful; see the notes after them.", "structure": {"cell": {"a": 7.564, "b": 12.654, "c": 7.826, "beta": 107.29}, "sites": [["Tl", "2a", 0, 0, 0], ["Tl", "2d", 0, 0.5, 0.5], ["Tl", "4g", 0, 0.3481, 0], ["Pu", "4h", 0, 0.1694, 0.5], ["Se", "4i", 0.1963, 0, 0.7015], ["Se", "8j", 0.2381, 0.1866, 0.2795]], "relaxed_in": "r²SCAN+rVV10", "starting_structure": "a calculated one from the Alexandria database"}, "values": {"neel_temperature_K": null}, "ground_state": {"method": "r²SCAN+rVV10", "program": "dft", "energy_above_hull_meV_per_atom": 15, "magnetic_order": "antiferromagnetic"}, "notes_on_the_results": {"notes": ["The fit is too poor for any of the figures below to be given as a value. Such a misfit comes from couplings of more than two spins, from orbitals that are filled differently in different orders, or from longer couplings than could be fitted.", "They are fitted to E = −Σ J e·e over pairs of unit vectors, so a positive J favours parallel spins. There are 7 couplings, out to 8.4 Å, which take in those of longer bonds. Of the couplings, 5 are too small to tell from none, and taken as none. The fit misses the energies by 2.4 meV per spin, where those energies span 37 meV per spin. The spins are Pu 4.0 μB, by the orders' net moments. In this method it is a metal, whose couplings can reach much further than these cells show, so the fit is rougher than an insulator's. Spin–orbit coupling is left out, and the functional describes the f moments of Pu badly, so what follows may be far from the truth.", "The chief couplings in meV, each with the first atom's number of such neighbours: Pu–Pu +16.7 (1 at 4.29 Å), +7.4 (2 at 4.29 Å).", "All of one atom's couplings add up to: Pu +31.5 meV.", "In the model this order is stable against every small turn, so no spiral, canting or other order lies lower.", "In a classical Monte Carlo (UppASD) it orders at 39 K, against 122 K in mean field. In one direction its order has next to no stiffness, since its layers or chains are hardly coupled or since couplings cancel, and a lone layer or chain of such spins never quite orders. So the Monte Carlo's figure is only an estimate: the temperature at which the order spreads across the finite sample that was simulated, or across one of its layers. Whether and where the real crystal orders would depend on its anisotropy and on quantum fluctuations, which are left out. The Curie–Weiss temperature is +122 K.", "Magnons, by UppASD's linear spin-wave theory without anisotropy: their band is 31 meV wide, and a softer mode lies below the long waves, so no speed is given for them. The higher magnons would be broadened by the electrons' spin flips.", "The remaining notes are on the crystal's structure and ground state.", "The ground state's moments on plutonium are the spins alone, without the orbital moments that spin–orbit coupling brings. The real moments on plutonium, and their order, may be quite different, or they may vanish.", "The ground state's band edges weren't searched for again with spin–orbit coupling, so its gap with that may be too wide."]}, "run_times": {"this_property": ["r²SCAN+rVV10 single point, 13 runs (spin-polarised): from 1.7 min (24 atoms, 63 k-points) to 11 min (24 atoms, 75 k-points) on 16 vCPUs, summing to 52 min.", "r²SCAN+rVV10 single point, 3 runs (24 atoms, spin-polarised): from 11 min to 31 min (both of those: 75 k-points) on 32 vCPUs (Intel Xeon), summing to 69 min.", "r²SCAN+rVV10 single point, with its SCF unconverged, 2 runs (24 atoms, spin-polarised): 6.4 min (75 k-points) and 9.8 min (60 k-points) on 16 vCPUs.", "UppASD, classical Heisenberg Monte Carlo temperature scan with the model's ground state and spin waves (4 spins and 6 couplings per cell, supercells of some thousands of spins): 35 s on 16 vCPUs (AMD EPYC).", "Together these used 55 vCPU-hours."]}}